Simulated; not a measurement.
{"formula": "CrP3O9", "space_group": "C2/c", "property": "electronic permittivity and Born charges", "method": {"name": "HSE06 perturbation theory, with the ions held, on the structure from r²SCAN+U (U = 1 eV on Cr), in its magnetic order", "program": "dft", "known_error": "In our tests of HSE06 on 15 magnetic insulators, beside four in which it gave no value or didn't finish, the electronic permittivity was typically 6% from the measured one, and no crystal's mean error was much over 10%, except in two compounds of Eu, whose values were 20 and 51% too high."}, "notes": ["The indices and the reflectance, at normal incidence, hold well below the gap and above the vibrations, and the polarisability is by Clausius and Mossotti's relation. A single permittivity is a mean over directions, and the single index and the reflectance follow from the mean electronic permittivity. The principal indices are listed lowest first, and the birefringence is their spread.", "Tensors have x along a and y in the plane of a and b, and a Born tensor is that of the atom at its site's listed position, with a row for each direction of the field. An element's sites are numbered in the structure's order.", "The remaining notes are on the crystal's structure and ground state.", "In our tests on oxides, the gap in r²SCAN with a U missed measured ones by 0.5 eV on average, and was about as often too wide as too narrow.", "r²SCAN+U can choose the wrong magnetic order, or give one to a crystal that really has none."], "caution": "Some of these results are doubtful; see the notes after them.", "structure": {"cell": {"a": 13.074, "b": 6.457, "c": 9.355, "beta": 126.18}, "sites": [["Cr", "4c", 0.25, 0.25, 0], ["P", "4e", 0, 0.4553, 0.25], ["P", "8f", 0.1145, 0.0952, 0.1791], ["O", "4a", 0, 0, 0], ["O", "8f", 0.0571, 0.311, 0.1775], ["O", "8f", 0.1025, 0.4271, 0.9074], ["O", "8f", 0.1403, 0.0288, 0.8314], ["O", "8f", 0.2236, 0.1321, 0.1709]], "relaxed_in": "r²SCAN+U (U = 1 eV on Cr)", "starting_structure": "a calculated one from the Materials Project"}, "values": {"electronic_permittivity": 2.73, "refractive_index": 1.65, "principal_refractive_indices": [1.645, 1.645, 1.665], "birefringence": 0.02, "reflectance_below_the_gap": 0.06, "electronic_polarisability_Å3_per_formula_unit": 13.9, "electronic_permittivity_tensor": [[2.77, 0, -0.02], [0, 2.71, 0], [-0.02, 0, 2.71]], "born_charges_e": [{"site": "Cr", "mean": 3.62, "tensor": [[3.72, -0.04, -0.35], [-0.13, 3.55, 0.03], [0.44, 0.15, 3.59]]}, {"site": "P1", "mean": 4.15, "tensor": [[4.04, 0, 0.51], [0, 4.57, 0], [0.01, 0, 3.85]]}, {"site": "P2", "mean": 4.13, "tensor": [[4.17, -0.38, 0.35], [0.43, 4.0, -0.11], [-0.58, 0.19, 4.2]]}, {"site": "O1", "mean": -1.99, "tensor": [[-1.34, -0.36, -0.85], [-0.52, -1.39, -1.1], [-0.74, -1.01, -3.23]]}, {"site": "O2", "mean": -1.92, "tensor": [[-2.07, 1.33, 0.28], [1.25, -2.63, -0.29], [0.45, -0.42, -1.07]]}, {"site": "O3", "mean": -1.72, "tensor": [[-1.58, 0.66, -0.8], [0.64, -1.76, 0.86], [-0.64, 0.68, -1.82]]}, {"site": "O4", "mean": -1.7, "tensor": [[-1.15, -0.11, -0.01], [0.18, -1.83, -1.07], [0.26, -1.01, -2.12]]}, {"site": "O5", "mean": -1.68, "tensor": [[-2.59, -0.45, 0.52], [-0.6, -1.15, 0.26], [0.66, 0.24, -1.3]]}]}, "ground_state": {"method": "r²SCAN+U", "program": "dft", "energy_above_hull_meV_per_atom": 11, "magnetic_order": "antiferromagnetic"}, "notes_on_the_results": {"notes": ["The structure's stability wasn't tested in HSE06. In r²SCAN+U a vibration at Γ is imaginary, at 62i cm⁻¹.", "The remaining notes are on the crystal's structure and ground state.", "The crystal lies 11 meV per atom above another structure of this formula, a measured one (COD 2106239) in space group P2_1/c."]}, "run_times": {"this_property": ["HSE06 single point (52 atoms, 9 k-points, spin-polarised): 57 s on 16 vCPUs (AMD EPYC).", "HSE06 DFPT permittivity and Born charges with their ground state (52 atoms, 9 k-points, further k-points of its own for the field's response, spin-polarised): 7.3 min on 32 vCPUs (AMD EPYC).", "Together these used 4.2 vCPU-hours."]}}